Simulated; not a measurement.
{"material": "amorphous Si₇₇P₂₃ oxide", "family": "silicate glasses and oxynitrides", "design": {"base": "Si", "second": "P", "second_percent": 23, "third": null, "third_percent": 0, "fourth": null, "fourth_percent": 0, "nitrogen": 0}, "nominal_atomic_percent": {"O": 67.9, "P": 7.38, "Si": 24.72}, "method": "One cell of this glass, which learned potentials quenched from the melt and DFT then relaxed. One cell's values scatter about the glass's. Springs kept the hot anions from pairing. So fast a quench leaves more disorder than a real glass has, and the composition may really crystallise or unmix. VASP then calculated the cells in r²SCAN+rVV10 at one k-point, without spin. A cell counts as relaxed if no force is over 0.15 eV/Å. A learned potential proposes how the ions follow a strain or a field, and directions in which it slides are pinned. That can leave one cell's modulus a fifth too high. The moduli are Voigt's averages, an upper bound. Neighbours are counted within 1.32 times the cation's usual distance to its three nearest anions, and their means are over the cations. The mean bond length averages each kind of bond's median. The formation energy is from the elements' crystals and molecules, whose runs had their own cutoff and k-meshes, with no correction. The electrons' responses are plain r²SCAN's. The spectrum is of independent electrons on a finer mesh, with the empty bands raised by HSE06's shift. Tauc's line is fitted where α is 30,000 to 200,000 per cm, and no gap is given where it ends well below the cells' lowest transitions. The index is at 633 nm, from ε∞ in a finite field, with that spectrum's dispersion.", "check_against_measurements": {"summary": "Against measurements on dense films and bulk glasses of oxides and oxynitrides, this method's mean error, and its root-mean-square error in a change, were: density 1% low and 5% (45 cases); Young's modulus 18% low and 21% (29 cases); index 1% high and 3% (34 cases); dielectric constant κ 3% low and 37% (76 cases); Tauc gap 13% low and 23% (31 cases, and 1 with no value). Over amorphous materials of all sorts, they were 1% high and 2% for 50 bond lengths, and 1% high and 13% for 53 coordination numbers. No formation energy or thermal conductivity was compared.", "properties": {"density": {"bar": "met", "least_change_taken_as_resolved": "12%"}, "Young's modulus": {"bar": "missed, with an error in a change of 21% (23% among films), against a bar of 11% and 64% for predicting no change", "least_change_taken_as_resolved": "26%"}, "refractive index": {"bar": "missed, with an error in a change of 4.1% among films, against a bar of 3.5% and 19% for predicting no change", "least_change_taken_as_resolved": "7%"}, "dielectric constant κ": {"bar": "missed, with an error in a change of 37% (45% among films), against a bar of 15% and 90% for predicting no change", "least_change_taken_as_resolved": "57%"}, "Tauc gap": {"bar": "missed, with an error in a change of 23%, against a bar of 9% and 39% for predicting no change", "least_change_taken_as_resolved": "26%"}, "mean bond length": {"bar": "missed, with an error in a change of 2.7% among films, against a bar of 2% and 22% for predicting no change", "least_change_taken_as_resolved": "4%"}, "mean coordination number": {"bar": "missed, with an error in a change of 13% (15% among films), against a bar of 10% and 69% for predicting no change", "least_change_taken_as_resolved": "17%"}}}, "atoms_in_the_cell": {"O": 70, "P": 8, "Si": 25}, "density_g_per_cm3": 2.352, "youngs_modulus_gpa": 64.884, "mean_coordination": 4.03, "mean_bond_length_angstrom": 1.598, "formation_energy_ev_per_atom": -2.786, "bulk_modulus_gpa": 35.562, "shear_modulus_gpa": 27.128, "failures": [], "structure_from_the_learned_potential": {"cubic_cell_side_angstrom": 11.392, "positions_angstrom": {"O": [[6.516, 10.421, 8.074], [8.433, 0.396, 9.442], [7.626, 8.522, 3.66], [0.952, 9.108, 4.875], [5.631, 3.363, 7.297], [11.191, 7.069, 0.812], [1.371, 0.384, 1.375], [0.112, 0.233, 4.551], [9.982, 2.035, 3.743], [8.949, 11.276, 4.507], [3.679, 2.641, 10.149], [5.186, 8.132, 4.353], [8.975, 9.582, 8.086], [0.411, 0.239, 9.564], [4.362, 5.035, 8.949], [8.669, 6.196, 7.229], [11.082, 10.154, 0.148], [7.737, 2.678, 8.271], [10.187, 8.633, 3.38], [11.065, 5.533, 5.896], [6.266, 5.912, 3.682], [11.155, 10.402, 6.852], [1.97, 2.907, 0.684], [4.201, 3.605, 4.116], [3.734, 6.177, 3.986], [10.835, 4.413, 3.522], [6.515, 10.368, 5.006], [10.415, 11.332, 2.376], [2.071, 9.833, 10.563], [3.266, 2.054, 6.192], [5.452, 0.97, 9.121], [6.802, 1.33, 6.396], [5.8, 2.454, 2.42], [7.774, 3.623, 5.897], [0.682, 6.813, 3.708], [11.338, 9.077, 9.104], [8.855, 7.452, 10.817], [3.142, 0.433, 8.247], [7.656, 3.391, 1.253], [10.24, 3.049, 1.493], [10.254, 2.004, 8.385], [9.174, 6.693, 4.708], [4.082, 6.519, 10.938], [8.784, 6.817, 2.019], [3.749, 4.985, 6.357], [1.113, 1.52, 7.316], [9.388, 5.109, 0.141], [10.523, 7.897, 6.803], [6.021, 5.951, 7.181], [7.08, 8.124, 6.287], [1.798, 4.61, 4.638], [0.996, 9.363, 2.351], [2.35, 4.9, 10.38], [4.729, 11.11, 6.628], [6.434, 7.541, 11.37], [4.787, 7.232, 2.043], [3.991, 0.221, 11.182], [5.135, 1.054, 4.382], [7.554, 9.499, 10.298], [0.855, 2.47, 2.897], [4.279, 9.055, 0.317], [9.036, 2.668, 10.572], [1.049, 2.783, 9.636], [2.184, 11.143, 6.006], [2.658, 6.945, 8.866], [7.136, 7.44, 8.957], [4.38, 9.859, 9.227], [5.346, 4.418, 0.824], [3.309, 1.637, 2.62], [5.949, 2.081, 11.389]], "P": [[7.047, 2.808, 6.859], [10.83, 3.024, 2.899], [6.104, 3.203, 1.099], [3.301, 5.947, 9.702], [5.106, 6.785, 3.518], [2.569, 1.001, 6.936], [7.51, 7.963, 10.36], [10.124, 0.398, 3.844]], "Si": [[4.57, 2.203, 3.456], [7.848, 10.393, 8.905], [0.285, 10.585, 1.569], [1.944, 1.801, 1.834], [0.381, 1.613, 8.749], [3.649, 10.1, 10.64], [2.273, 3.29, 10.54], [10.501, 9.21, 7.728], [4.855, 7.576, 0.475], [6.616, 8.791, 4.875], [5.812, 0.281, 5.597], [0.55, 10.138, 10.158], [9.043, 3.609, 0.459], [0.761, 10.525, 5.602], [8.854, 1.92, 9.16], [4.924, 11.058, 8.247], [0.428, 5.413, 4.472], [9.727, 6.637, 0.675], [4.738, 1.476, 10.453], [4.922, 4.823, 7.432], [8.917, 7.619, 3.404], [9.84, 6.572, 6.174], [3.392, 4.789, 4.807], [7.243, 6.941, 7.366], [0.382, 8.404, 3.516]]}}, "structure_relaxed_by_dft": {"cubic_cell_side_angstrom": 11.348, "positions_angstrom": {"O": [[6.495, 10.36, 8.055], [8.387, 0.408, 9.418], [7.584, 8.462, 3.631], [0.995, 8.988, 4.809], [5.588, 3.376, 7.32], [11.153, 7.196, 0.929], [1.365, 0.377, 1.372], [0.184, 0.168, 4.494], [9.957, 1.96, 3.81], [8.997, 11.128, 4.591], [3.636, 2.662, 10.059], [5.164, 8.098, 4.382], [8.972, 9.557, 8.061], [0.441, 0.238, 9.492], [4.332, 5.082, 8.948], [8.618, 6.121, 7.231], [11.003, 10.15, 0.124], [7.706, 2.698, 8.237], [10.143, 8.567, 3.379], [11.017, 5.451, 5.894], [6.233, 5.883, 3.71], [11.165, 10.307, 6.793], [1.9, 2.898, 0.637], [4.234, 3.61, 4.116], [3.706, 6.16, 3.999], [10.746, 4.349, 3.527], [6.527, 10.343, 4.971], [10.351, 11.264, 2.382], [2.065, 9.8, 10.563], [3.279, 2.013, 6.118], [5.437, 0.98, 9.069], [6.75, 1.355, 6.383], [5.839, 2.506, 2.389], [7.688, 3.652, 5.87], [0.66, 6.714, 3.666], [11.322, 9.021, 9.066], [8.819, 7.372, 10.794], [3.146, 0.425, 8.185], [7.55, 3.622, 1.098], [10.075, 2.951, 1.555], [10.205, 1.966, 8.298], [9.125, 6.626, 4.706], [4.021, 6.561, 10.92], [8.744, 6.731, 2.02], [3.68, 4.953, 6.364], [1.127, 1.491, 7.233], [9.573, 5.082, 0.163], [10.473, 7.818, 6.79], [5.952, 5.969, 7.142], [7.101, 8.104, 6.274], [1.783, 4.531, 4.598], [0.995, 9.32, 2.314], [2.314, 4.923, 10.347], [4.732, 11.044, 6.583], [6.406, 7.512, 11.338], [4.783, 7.215, 2.074], [3.971, 0.268, 11.137], [5.144, 1.049, 4.316], [7.565, 9.448, 10.274], [0.819, 2.444, 2.862], [4.295, 9.071, 0.368], [9.037, 2.676, 10.52], [1.027, 2.808, 9.523], [2.224, 11.048, 5.96], [2.615, 6.972, 8.847], [7.115, 7.399, 8.942], [4.359, 9.826, 9.212], [5.14, 4.423, 0.858], [3.32, 1.705, 2.556], [5.906, 2.162, 11.311]], "P": [[6.99, 2.829, 6.843], [10.742, 2.959, 2.922], [6.025, 3.283, 1.062], [3.258, 5.98, 9.687], [5.079, 6.758, 3.546], [2.576, 0.966, 6.864], [7.493, 7.916, 10.34], [10.117, 0.328, 3.87]], "Si": [[4.591, 2.226, 3.414], [7.834, 10.35, 8.876], [0.267, 10.54, 1.554], [1.928, 1.807, 1.802], [0.383, 1.604, 8.662], [3.641, 10.086, 10.631], [2.23, 3.308, 10.461], [10.485, 9.147, 7.688], [4.834, 7.574, 0.512], [6.608, 8.763, 4.866], [5.803, 0.29, 5.555], [0.553, 10.099, 10.115], [9.025, 3.632, 0.442], [0.816, 10.4, 5.542], [8.822, 1.924, 9.11], [4.906, 11.01, 8.209], [0.411, 5.338, 4.461], [9.741, 6.633, 0.709], [4.709, 1.515, 10.383], [4.868, 4.834, 7.427], [8.876, 7.549, 3.4], [9.791, 6.491, 6.17], [3.368, 4.757, 4.8], [7.211, 6.908, 7.346], [0.384, 8.306, 3.437]]}}, "run_times": ["melt and quench on the learned potential PET-MAD-S 1.6, 3 runs (103 atoms): 3,433 to 6,116 s each on 4 vCPUs (AMD EPYC, Intel Xeon).", "r²SCAN+rVV10 relaxation in VASP, 6 runs (96 to 103 atoms): 302 to 518 s each on 16 vCPUs (AMD EPYC, Intel Xeon).", "r²SCAN response to a field in VASP, 4 runs (96 to 103 atoms): 743 to 1,644 s each on 16 vCPUs (AMD EPYC).", "r²SCAN response to a field in VASP (again, by damped steps, as the Born charges had missed their sum rule), 2 runs (103 atoms): 1,352 to 1,549 s each on 16 vCPUs (AMD EPYC).", "r²SCAN+rVV10 force constants in VASP, 4 runs (96 to 103 atoms): 463 to 589 s each on 16 vCPUs (AMD EPYC, Intel Xeon).", "r²SCAN+rVV10 elastic constants in VASP, 6 runs (96 to 103 atoms): 597 to 911 s each on 16 vCPUs (AMD EPYC).", "HSE06 levels in VASP, 4 runs (96 to 103 atoms): 113 to 162 s each on 16 vCPUs (AMD EPYC).", "r²SCAN optical spectrum in VASP, 4 runs (96 to 103 atoms): 437 to 812 s each on 16 vCPUs (AMD EPYC, Intel Xeon).", "melt and quench on the learned potential PET-MAD-S 1.6 (with VASP's single points, to correct its pressure), 3 runs (96 to 103 atoms): 4,314 to 6,406 s each on 4 vCPUs (AMD EPYC)."]}